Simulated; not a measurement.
{"property": "formation energy and charge levels of a defect in a 2D semiconductor or insulator", "host": "monolayer GaTe (GaSe type)", "formula": "GaTe", "defect": "an interstitial of Te inside the layer", "symbol": "Te_i", "series": ["Interstitials in monolayer GaTe, with what is put in changing", "Monolayers with Te as an interstitial, with the host changing"], "method": "Plane-wave PAW DFT in our DFT code, on a free-standing monolayer that repeats only in its plane, with no symmetry and no vibrations. r²SCAN+rVV10 made 93 rough relaxations in a cell of 36 sites at one k-point, from different sites, remade bonds, random moves and net spins, and from the lowest neutral shapes among 120 relaxations in the learned potential PET-MAD and in another. r²SCAN+rVV10 relaxed the lowest few at each charge in the main cell of 144 sites at Γ, and HSE06, which has no dispersion here, relaxed the lowest few of those, and each charge's shape at the next. r²SCAN+rVV10 also tried HSE06's lowest. rev-vdW-DF2 relaxed only r²SCAN+rVV10's lowest, or failing that HSE06's. Each of these three functionals has its own lattice, which is held. Forces were brought under 0.025 eV/Å. The charges from −2 to +2 were tried. The screened hybrid is a single point on HSE06's structure. It is r²SCAN with a share of exact exchange that follows the sheet's calculated screening, from 11% at short range to 100% at long range. Spin–orbit coupling is only in the values that name it, which are single points with any moment along the normal. Each listed charge's lowest state in the main cell was tested by our DFT code's search for lower electronic states. A charged cell is corrected to a lone defect by our own form of the dielectric-slab correction (after Komsa and others, Phys. Rev. X 4, 031044), with r²SCAN+rVV10's static polarisabilities and the far atoms' potentials.", "lab_check_and_known_error": "This kind missed its lab check for levels, sites and ionisation energies, and passed it for the type of doping. The levels were measured by tunnelling in Mo and W dichalcogenides on substrates, while these sheets are free, and are themselves uncertain by 0.1 to 0.35 eV. With spin–orbit shifts added, HSE06's one-electron levels missed 21 measured depths by 0.30 eV on average (14% of the gap, against a mark of 10%), mostly by being shallower, and ordered 87% of clearly different pairs rightly. Its charge transition levels missed 12 by 0.29 eV (15%), the screened hybrid's by 0.27 (14%), and both ordered only 55% rightly. HSE06 had the measured type of doping in 24 of 26 cases, and the site, shape or spin in 10 of 14, some of them measured on thicker crystals, and two hosts' ionisation energies missed by 3% on average. Before doubtful measurements were set aside those were 25 of 29, 10 of 15 and, for three hosts, 6%. No formation energy was checked against a measurement. In r²SCAN+rVV10, and mostly in Mo and W dichalcogenides, a cell about twice as large moved formation energies and levels by 0.02 eV on average (under 1% of the mean energy or gap), though a shallow carrier's can move by 0.2. In that functional VASP repeated 49 formation energies to 0.02 eV on average (0.7% of their mean size), and 99 levels to under 0.01 eV (0.3% of the gap). In 59 cases from across this kind, a search with three times the starts found an HSE06 state that was over 0.1 eV lower (4% of a typical gap) at 10 of 195 charges, by up to 0.85 eV, though at none in a Mo or W dichalcogenide.", "definitions": "A defect counts as named while its guests stay near their sites and no other atom leaves its own by most of a bond. Other defects of the same atoms, such as swaps, weren't searched in full. Charge transition levels are thermodynamic, between the lowest shapes and spins found at each charge, and include the weakly screened energy of charging a sheet in vacuum. Of the band gaps, only the screened hybrid's and G₀W₀'s have that energy too, so a level just beyond another method's edge (a negative depth) can be inside a free sheet's gap. The screened hybrid's depths can be a few tenths of an eV too large, as its gap is mostly wider than G₀W₀'s and lacks spin–orbit coupling. A substrate or a dielectric would narrow the gap, and make donors and acceptors shallower. A carrier spreads over the cell if its mean weight on the outer half of the atoms is over 60% of that on all. A charge that is only such a carrier isn't counted, and a method that doesn't hold a charge has no value for its levels. A defect that is positive at mid-gap acts as a donor, and one that is negative as an acceptor, while a neutral one may still be a deep trap. There two charges are given where a level lies within 0.1 eV, and a neutral defect's spread carrier counts as given up. The screening length is 2π times the in-plane polarisability. One-electron levels are Kohn–Sham eigenvalues above that method's valence band, aligned by the far atoms with no charge correction. They're among the ten bands on either side of the last filled one, less those that spread over the cell. Without spin or spin–orbit coupling each holds two electrons. HSE06's solid reservoirs have r²SCAN+rVV10's cells, which are scaled to its own minimum unless they hold layers, chains or molecules. In a limit that is rich in one of the host's elements, the monolayer sets the other's, and no further compound is considered. A method in which the monolayer is unstable against its elements has no such limits. Heights count from the bent sheet, and nearest atoms are in Å from the defect's middle, with z along the normal. Moments are Hirshfeld's. A small v is a vacancy.", "notes": ["In HSE06 and r²SCAN+rVV10 neutral Te_i is metastable, since the same atoms are lower as another defect, which is described at the end. No barrier between them was calculated, and no other neutral value is of that form.", "In HSE06 the level to the charge +2 lies well inside the valence band, and isn't listed."], "host_values": {"lattice_constants_Å": {"HSE06": [4.091], "r²SCAN+rVV10": [4.064], "rev-vdW-DF2": [4.107]}, "bonds_in_HSE06_Å": {"Ga–Ga": [2.45], "Ga–Te": [2.67]}, "band_gap_eV": {"HSE06": 2.17, "screened hybrid": 2.83, "r²SCAN+rVV10": 1.85, "rev-vdW-DF2": 1.45, "r²SCAN+rVV10 with spin–orbit coupling": 1.71, "G₀W₀ from r²SCAN, on HSE06's structure": 2.87}, "valence_band_from_the_vacuum_eV": {"HSE06": -5.73, "screened hybrid": -6.09, "r²SCAN+rVV10": -5.54, "rev-vdW-DF2": -5.5, "r²SCAN+rVV10 with spin–orbit coupling": -5.41}, "static_screening_length_in_r²SCAN+rVV10_Å": 44.5, "carriers_trapped_by_the_perfect_sheet": {"about": "In the same cells and methods, the sheet with no defect was searched for a pair of holes or of electrons that traps itself, from joined atoms and broken bonds, and in HSE06 for a single carrier, from a few distortions. A positive depth means that they are lower trapped than in the band, and a negative one that the state is metastable. No barrier to trapping was calculated, and none of this was checked against a measurement.", "states": [{"carriers": "a hole", "structure_in_HSE06": "No bond is made or broken. The largest moment is 0.07 μB, on Te.", "transition": "(+1/0)", "above_the_valence_band_eV": {"HSE06": -0.29, "screened hybrid": 0.07}}]}, "formation_energy_eV_per_formula_unit": {"HSE06": -0.93, "r²SCAN+rVV10": -0.72, "rev-vdW-DF2": -0.58}}, "formation_energy_when_neutral_eV": {"caution": "Some of these results are doubtful; see the notes after them.", "from solid Te (P3_121)": {"HSE06": 1.32, "r²SCAN+rVV10": 1.45, "rev-vdW-DF2": 1.29}, "Ga-rich": {"HSE06": 2.25, "r²SCAN+rVV10": 2.17, "rev-vdW-DF2": 1.87}, "Te-rich": {"HSE06": 1.32, "r²SCAN+rVV10": 1.45, "rev-vdW-DF2": 1.29}, "notes_on_the_results": {"caution": ["At the charge 0 the same atoms were 0.1 eV lower as another defect, in r²SCAN+rVV10, which isn't counted."]}}, "energy_released_as_the_free_neutral_atom_joins_the_sheet_eV": {"HSE06": 0.86, "r²SCAN+rVV10": 1.05, "rev-vdW-DF2": 1.35}, "charge_with_the_Fermi_level_at_mid_gap": {"HSE06": "0", "screened hybrid": "0", "r²SCAN+rVV10": "0", "rev-vdW-DF2": "0"}, "charges_stable_within_the_gap": {"HSE06": [0], "screened hybrid": [1, 0, -2]}, "charge_transition_levels": [{"transition": "(+1/0)", "caution": "Some of these results are doubtful; see the notes after them.", "from_the_vacuum_eV": {"HSE06": -5.78, "screened hybrid": -5.8, "r²SCAN+rVV10": -5.69, "rev-vdW-DF2": -5.69, "r²SCAN+rVV10 with spin–orbit coupling": -5.65}, "above_the_valence_band_eV": {"HSE06": -0.05, "screened hybrid": 0.29, "r²SCAN+rVV10": -0.15, "rev-vdW-DF2": -0.2, "r²SCAN+rVV10 with spin–orbit coupling": -0.25}, "below_the_conduction_band_eV": {"HSE06": 2.22, "screened hybrid": 2.54, "r²SCAN+rVV10": 2.0, "rev-vdW-DF2": 1.65, "r²SCAN+rVV10 with spin–orbit coupling": 1.96}, "notes_on_the_results": {"caution": ["At the charge 0 the same atoms were 0.1 eV lower as another defect, in r²SCAN+rVV10, which isn't counted."]}}, {"transition": "(0/-1)", "caution": "Some of these results are doubtful; see the notes after them.", "from_the_vacuum_eV": {"HSE06": -3.32, "screened hybrid": -3.42, "r²SCAN+rVV10": -3.36, "rev-vdW-DF2": -3.52, "r²SCAN+rVV10 with spin–orbit coupling": -3.36}, "above_the_valence_band_eV": {"HSE06": 2.41, "screened hybrid": 2.67, "r²SCAN+rVV10": 2.18, "rev-vdW-DF2": 1.98, "r²SCAN+rVV10 with spin–orbit coupling": 2.05}, "below_the_conduction_band_eV": {"HSE06": -0.24, "screened hybrid": 0.17, "r²SCAN+rVV10": -0.33, "rev-vdW-DF2": -0.53, "r²SCAN+rVV10 with spin–orbit coupling": -0.33}, "notes_on_the_results": {"caution": ["At the charge -1 the carrier is lower when spread over the cell in r²SCAN+rVV10, where a higher state that holds it is counted. At the charge 0 the same atoms were 0.1 eV lower as another defect, in r²SCAN+rVV10, which isn't counted. In HSE06 the charge -1 is never the lowest (negative U)."]}}, {"transition": "(-1/-2)", "caution": "Some of these results are doubtful; see the notes after them.", "from_the_vacuum_eV": {"HSE06": -3.63, "screened hybrid": -3.62, "r²SCAN+rVV10": -3.62, "rev-vdW-DF2": -3.85, "r²SCAN+rVV10 with spin–orbit coupling": -3.62}, "above_the_valence_band_eV": {"HSE06": 2.1, "screened hybrid": 2.47, "r²SCAN+rVV10": 1.92, "rev-vdW-DF2": 1.64, "r²SCAN+rVV10 with spin–orbit coupling": 1.79}, "below_the_conduction_band_eV": {"HSE06": 0.08, "screened hybrid": 0.36, "r²SCAN+rVV10": -0.07, "rev-vdW-DF2": -0.19, "r²SCAN+rVV10 with spin–orbit coupling": -0.08}, "notes_on_the_results": {"caution": ["At the charge -1 the carrier is lower when spread over the cell in r²SCAN+rVV10, where a higher state that holds it is counted. At the charge -2 the same atoms were 0.3 eV lower as another defect, in r²SCAN+rVV10's rough search, though against the neutral state the counted one then gained most of that in the main cell. In HSE06 the charge -1 is never the lowest (negative U)."]}}, {"transition": "(0/-2)", "caution": "Some of these results are doubtful; see the notes after them.", "from_the_vacuum_eV": {"HSE06": -3.48, "screened hybrid": -3.52, "r²SCAN+rVV10": -3.49, "rev-vdW-DF2": -3.69, "r²SCAN+rVV10 with spin–orbit coupling": -3.49}, "above_the_valence_band_eV": {"HSE06": 2.25, "screened hybrid": 2.57, "r²SCAN+rVV10": 2.05, "rev-vdW-DF2": 1.81, "r²SCAN+rVV10 with spin–orbit coupling": 1.92}, "below_the_conduction_band_eV": {"HSE06": -0.08, "screened hybrid": 0.26, "r²SCAN+rVV10": -0.2, "rev-vdW-DF2": -0.36, "r²SCAN+rVV10 with spin–orbit coupling": -0.21}, "notes_on_the_results": {"caution": ["At the charge 0 the same atoms were 0.1 eV lower as another defect, in r²SCAN+rVV10, which isn't counted. At the charge -2 the same atoms were 0.3 eV lower as another defect, in r²SCAN+rVV10's rough search, though against the neutral state the counted one then gained most of that in the main cell."]}}], "agreement_of_the_methods": "HSE06, r²SCAN+rVV10 and rev-vdW-DF2 agree on the sign of the formation energy from the elements, and span 0.16 eV, or 11% of the largest. HSE06, screened hybrid, r²SCAN+rVV10 and rev-vdW-DF2 agree on its charge at mid-gap. From the vacuum, the 4 functionals' (+1/0) levels span 0.11 eV, or 5% of HSE06's gap. From the vacuum, the 4 functionals' (0/-1) levels span 0.20 eV, or 9% of HSE06's gap. From the vacuum, the 4 functionals' (-1/-2) levels span 0.23 eV, or 11% of HSE06's gap. From the vacuum, the 4 functionals' (0/-2) levels span 0.21 eV, or 10% of HSE06's gap.", "states": [{"charge": 1, "method": "HSE06", "net_spin_μB": 1, "structure": "One Ga lies 1.11 Å outwards from a site of Ga, with 4 Te at 2.56, 2.59 and 2.66 (×2) Å. One Ga lies 1.11 Å outwards from a site of Ga, with 4 Te at 2.56, 2.59 and 2.66 (×2) Å. One Te lies 1.23 Å inwards and 1.06 Å sideways from a site of Ga, with 2 Ga at 2.56 Å. Those two sites are 2.46 Å apart, one above the other.", "largest_moments_μB": ["Te 0.52", "Te 0.07", "Te 0.07", "Te 0.07", "Te 0.07"], "Bader_charges_e": ["Ga +0.73", "Ga +0.73", "Te -0.42"], "one_electron_levels_in_the_gap_eV": {"HSE06": ["2.04: up, empty, 58% on Te, 42% on Ga", "2.07: up, empty, 50% on Ga, 50% on Te", "0.45: down, empty, 85% on Te, 15% on Ga", "2.04: down, empty, 58% on Te, 42% on Ga", "2.11: down, empty, 51% on Ga, 49% on Te"], "r²SCAN+rVV10 with spin–orbit coupling": ["0.08: empty", "1.69 (×2): empty"]}, "charge_correction_eV": 0.67, "nearest_atoms": ["Ga 0.00 0.35 2.34", "Ga 0.00 0.35 -2.34", "Te 0.00 -0.70 0.00", "Te 0.00 2.91 2.73", "Te 0.00 2.91 -2.73", "Te 2.27 -0.91 2.92", "Te 2.27 -0.91 -2.92", "Te -2.27 -0.91 2.93", "Te -2.27 -0.91 -2.93", "Ga -2.11 -3.08 -1.25", "Ga -2.11 -3.08 1.25", "Ga 2.11 -3.09 1.25", "Ga 2.11 -3.09 -1.25", "Ga -4.01 0.32 -1.25", "Ga -4.01 0.32 1.25", "Ga 4.01 0.33 1.25", "Ga 4.01 0.33 -1.25", "Ga -2.03 3.89 1.23", "Ga -2.03 3.89 -1.23", "Ga 2.03 3.89 1.24", "Ga 2.03 3.89 -1.23"]}, {"charge": 0, "method": "HSE06", "net_spin_μB": 0, "structure": "One Ga lies 1.11 Å outwards and 0.05 Å sideways from a site of Ga, with 4 Te at 2.51, 2.63 (×2) and 2.72 Å. One Ga lies 1.12 Å outwards and 0.05 Å sideways from a site of Ga, with 4 Te at 2.51, 2.63 (×2) and 2.72 Å. One Te lies 1.23 Å inwards and 0.84 Å sideways from a site of Ga, with 2 Ga at 2.51 Å. Those two sites are 2.46 Å apart, one above the other.", "Bader_charges_e": ["Ga +0.73", "Ga +0.73", "Te -0.67"], "one_electron_levels_in_the_gap_eV": {"HSE06": ["0.00: filled, 66% on Te, 34% on Ga", "0.04: filled, 67% on Te, 33% on Ga"], "r²SCAN+rVV10 with spin–orbit coupling": ["0.01 (×2): filled"]}, "nearest_atoms": ["Ga 0.26 0.15 2.34", "Ga 0.26 0.15 -2.35", "Te -0.51 -0.30 0.00", "Te 0.26 2.72 2.89", "Te 0.25 2.72 -2.89", "Te 2.48 -1.13 2.89", "Te 2.48 -1.13 -2.89", "Te -2.03 -1.17 -3.03", "Te -2.03 -1.17 3.03", "Ga -1.89 -3.24 1.25", "Ga -1.89 -3.24 -1.26", "Ga -3.75 -0.01 1.26", "Ga -3.75 -0.01 -1.26", "Ga 2.24 -3.26 1.24", "Ga 2.24 -3.26 -1.24", "Ga -1.71 3.58 1.24", "Ga -1.71 3.58 -1.24", "Ga 4.23 0.09 -1.24", "Ga 2.20 3.63 -1.24", "Ga 4.24 0.09 1.24", "Ga 2.20 3.63 1.24"], "next_states_found": [{"higher_by_eV": {"HSE06": 0.06}, "net_spin_μB": 0, "structure": "One Ga lies 1.11 Å outwards from a site of Ga, with 4 Te at 2.52, 2.62 and 2.67 (×2) Å. One Ga lies 1.10 Å outwards from a site of Ga, with 4 Te at 2.52, 2.62 and 2.67 (×2) Å. One Te lies 1.23 Å inwards and 0.97 Å sideways from a site of Ga, with 2 Ga at 2.52 Å. Those two sites are 2.46 Å apart, one above the other."}]}, {"charge": -1, "method": "HSE06", "net_spin_μB": 1, "structure": "One Ga lies 0.24 Å outwards and 1.32 Å sideways from a site of Ga, with 3 Te at 2.52 and 2.67 (×2) Å. From it, that site's other neighbours are 1 Ga at 3.82 Å and 1 Te at 4.51 Å. One Te lies 0.93 Å inwards and 0.91 Å sideways from a site of Ga, with 2 Ga at 2.52 Å.", "largest_moments_μB": ["Ga 0.34", "Te 0.10", "Te 0.09", "Te 0.09"], "Bader_charges_e": ["Ga +0.50", "Te -0.55"], "one_electron_levels_in_the_gap_eV": {"HSE06": ["0.07: up, filled, 67% on Te, 33% on Ga", "0.41: up, filled, 82% on Te, 18% on Ga", "0.75: up, filled, 51% on Te, 49% on Ga", "0.09: down, filled, 68% on Te, 32% on Ga", "0.44: down, filled, 83% on Te, 17% on Ga", "1.74: down, empty, 54% on Ga, 46% on Te"], "r²SCAN+rVV10 with spin–orbit coupling": ["0.03 (×2): filled", "0.38: filled", "0.41: filled", "0.57: filled", "1.27: empty"]}, "charge_correction_eV": 0.65, "nearest_atoms": ["Ga 1.02 0.59 -1.48", "Te -0.91 -0.52 -0.31", "Ga -0.19 -0.11 2.07", "Te 2.23 -1.31 -2.91", "Te -0.02 2.59 -2.91", "Ga 4.02 -0.09 -1.34", "Ga 1.93 3.53 -1.34", "Ga -2.30 -3.44 -1.36", "Ga -4.13 -0.27 -1.36", "Te -2.62 -1.52 -3.09", "Ga -4.12 -0.22 1.15", "Ga -2.25 -3.47 1.15", "Te 4.05 2.34 -2.49", "Te -2.40 -1.39 2.92", "Ga -2.02 3.36 -1.31", "Ga 1.91 -3.43 -1.31", "Ga 1.89 3.42 1.14", "Ga 3.91 -0.08 1.14"], "next_states_found": [{"higher_by_eV": {"HSE06": 0.2}, "net_spin_μB": 1, "structure": "One Ga lies 0.90 Å from the sheet's middle plane, with 3 Te at 2.63, 2.83 and 2.94 Å and 1 Ga at 2.88 Å. One Te lies 0.78 Å inwards and 1.02 Å sideways from a site of Ga, with 2 Ga at 2.56 and 2.63 Å and 1 Te at 3.09 Å. From it, that site's other neighbours are 2 Te at 3.74 and 4.12 Å."}]}, {"charge": -2, "method": "HSE06", "net_spin_μB": 0, "structure": "One Ga lies 0.86 Å from the sheet's middle plane, with 3 Te at 2.60 and 2.89 (×2) Å and 1 Ga at 2.93 Å. One Te lies 0.86 Å inwards and 0.94 Å sideways from a site of Ga, with 2 Ga at 2.51 and 2.60 Å. From it, that site's other neighbours are 3 Te at 3.39 and 3.99 (×2) Å.", "Bader_charges_e": ["Ga +0.33", "Te -0.60"], "one_electron_levels_in_the_gap_eV": {"HSE06": ["0.03: filled, 66% on Te, 34% on Ga", "0.10: filled, 70% on Te, 30% on Ga", "0.34: filled, 78% on Te, 21% on Ga", "0.50: filled, 78% on Te, 22% on Ga", "0.79: filled, 57% on Te, 43% on Ga"], "r²SCAN+rVV10 with spin–orbit coupling": ["0.02 (×2): filled", "0.26 (×2): filled", "0.46 (×2): filled", "0.68 (×2): filled"]}, "charge_correction_eV": 2.63, "nearest_atoms": ["Ga 1.20 0.69 -0.88", "Te -1.01 -0.58 -0.38", "Ga -0.34 -0.20 2.01", "Te 2.07 -1.28 -2.82", "Te -0.07 2.42 -2.82", "Ga 1.85 3.50 -1.39", "Ga 3.96 -0.16 -1.38", "Ga 1.82 3.31 1.08", "Ga -4.18 -0.32 -1.34", "Ga 3.78 -0.09 1.08", "Ga -2.36 -3.47 -1.34", "Te -2.75 -1.59 -3.12", "Ga -4.19 -0.28 1.16", "Ga -2.33 -3.50 1.16", "Te 3.98 2.29 -2.51", "Te -2.53 -1.46 2.96", "Ga 1.84 -3.43 -1.32", "Ga -2.05 3.30 -1.32"]}], "lowest_neutral_shapes_of_the_search": [{"method": "r²SCAN+rVV10, roughly, in the small cell", "above_the_lowest_eV": 0.0, "net_spin_μB": 0, "structure": "One Ga lies 1.15 Å outwards and 0.11 Å sideways from a site of Ga, with 4 Te at 2.51, 2.62 (×2) and 2.73 Å. One Ga lies 1.14 Å outwards and 0.12 Å sideways from a site of Ga, with 4 Te at 2.51, 2.62 (×2) and 2.73 Å. One Te lies 1.21 Å inwards and 0.76 Å sideways from a site of Ga, with 2 Ga at 2.51 Å. Those two sites are 2.42 Å apart, one above the other."}, {"method": "r²SCAN+rVV10, roughly, in the small cell", "above_the_lowest_eV": 1.19, "net_spin_μB": 0, "structure": "One Ga lies 0.83 Å from the sheet's middle plane, in a hollow, with 3 Te at 2.65, 2.77 and 2.93 Å and 2 Ga at 2.80 and 2.90 Å. One Te lies 0.83 Å inwards and 1.18 Å sideways from a site of Ga, with 2 Ga at 2.59 and 2.65 Å and 1 Te at 2.77 Å. From it, that site's other neighbours are 2 Te at 3.61 and 4.08 Å. The sheet bends by 0.2 Å across the cell."}, {"method": "r²SCAN+rVV10, roughly, in the small cell", "above_the_lowest_eV": 1.79, "net_spin_μB": 0, "structure": "One Te lies 0.12 Å from the sheet's middle plane, in a hollow, with 2 Ga at 2.67 and 2.76 Å and 2 Te at 2.88 and 3.08 Å. Of the host's atoms, these have drawn apart: Ga–Te from 2.66 to 3.86 Å and Ga–Te from 2.66 to 4.17 Å. The sheet bends by 0.2 Å across the cell."}], "the_same_neutral_atoms_as_another_defect": {"lower_by_eV": {"HSE06": 0.03, "r²SCAN+rVV10": 0.09}, "method": "HSE06", "net_spin_μB": 0, "structure": "One Te lies 2.40 Å beyond the sheet's outer plane of atoms, in line with a site of Te along the normal, with 1 Te at 2.65 Å."}, "run_times": ["r²SCAN+rVV10 single point in our DFT code (36 atoms): 15 s on 4 vCPUs (AMD EPYC).", "r²SCAN+rVV10 rough relaxations of the search, up to eight in turn, in our DFT code, 16 runs (37 atoms): 39 to 1,910 s each on 4 vCPUs (AMD EPYC, Intel Xeon).", "relaxations with a learned potential, and not DFT (37 atoms): 12 s on one shared H100.", "relaxations with the learned potential PET-MAD, and not DFT (37 atoms): 112 s on 16 vCPUs (AMD EPYC).", "r²SCAN+rVV10 single point in our DFT code, 7 runs (144 to 145 atoms): 66 to 366 s each on 16 vCPUs (AMD EPYC, Intel Xeon).", "r²SCAN+rVV10 relaxation in our DFT code, 10 runs (145 atoms): 100 to 416 s each on 16 vCPUs (AMD EPYC, Intel Xeon).", "r²SCAN+rVV10 relaxation in our DFT code, in which at least one calculation stopped for want of memory, 2 runs (145 atoms): 417 to 428 s each on 16 vCPUs (AMD EPYC, Intel Xeon).", "r²SCAN+rVV10 relaxation in our DFT code (145 atoms): 399 s on 60 vCPUs (Intel Xeon).", "HSE06 single point in our DFT code (144 atoms): 19 s on one H200.", "HSE06 relaxation in our DFT code, 10 runs (145 atoms): 13 to 37 s each on one H200.", "HSE06 relaxation in our DFT code, 9 runs (145 atoms): 312 to 1,649 s each on 16 vCPUs (AMD EPYC, Intel Xeon).", "r²SCAN+rVV10 relaxation in our DFT code (145 atoms): 21 s on one H200.", "r²SCAN+rVV10 search for a lower electronic state in our DFT code, 6 runs (145 atoms): 311 to 766 s each on 16 vCPUs (AMD EPYC, Intel Xeon).", "HSE06 search for a lower electronic state in our DFT code, 4 runs (145 atoms): 43 to 58 s each on one H200.", "HSE06 search for a lower electronic state in our DFT code, 3 runs (145 atoms): 1,134 to 1,662 s each on 32 vCPUs (Intel Xeon).", "screened hybrid single point in our DFT code (144 atoms): 62 s on one H200.", "screened hybrid single point with a search for a lower electronic state in our DFT code, 2 runs (145 atoms): 2,252 to 2,510 s each on 32 vCPUs (AMD EPYC, Intel Xeon).", "rev-vdW-DF2 single point in our DFT code (144 atoms): 58 s on 16 vCPUs (AMD EPYC).", "rev-vdW-DF2 relaxation with a search for a lower electronic state in our DFT code, 5 runs (145 atoms): 108 to 501 s each on 16 vCPUs (AMD EPYC, Intel Xeon).", "r²SCAN+rVV10 spin–orbit single point in our DFT code (144 atoms): 23 s on one H200.", "r²SCAN+rVV10 spin–orbit single point with a search for a lower electronic state in our DFT code, 2 runs (145 atoms): 17 to 19 s each on one H100.", "screened hybrid single point with a search for a lower electronic state in our DFT code, 3 runs (145 atoms): 68 to 166 s each on one H200.", "r²SCAN+rVV10 spin–orbit single point with a search for a lower electronic state in our DFT code, 3 runs (145 atoms): 16 to 52 s each on one H200."]}